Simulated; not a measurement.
{"formula": "La4Ni2Rh", "space_group": "Fdd2", "property": "electric field gradients and quadrupole couplings", "method": {"name": "r²SCAN", "program": "our DFT code", "known_error": "In our tests on 74 crystals, 83 quadrupole couplings of various elements lay typically 10% from the measured ones, and within 25% four times in five, though small ones can be far off."}, "notes": ["The gradients are for atoms at rest. Vzz is the tensor's principal value of largest size. A coupling is the size of eQVzz/h, for the isotope's tabulated quadrupole moment Q (Stone, IAEA, INDC(NDS)-0833, 2021). A site's number counts its element's sites in the structure's order.", "The gradient at Ni is less sure than the known error says. In our repeats of gradients over 0.3 × 10²¹ V/m² that passed our other checks, our DFT code's and VASP's sizes differed by over a quarter at 17 of 48 sites of Ni and 12 of 44 of Ir, against 4% of all others."], "caution": "Some of these results are doubtful; see the notes after them.", "values": {"sites": {"La1": {"Vzz_1e21_V_per_m2": -4.04, "asymmetry": 0.15, "Vzz_axis": "at 59° to its shortest bond (to Ni)", "isotope": "139La", "quadrupole_coupling_size_MHz": 20.1, "highest_NQR_line_MHz": 4.3}, "La2": {"Vzz_1e21_V_per_m2": -5.6, "asymmetry": 0.54, "Vzz_axis": "at 61° to its shortest bond (to Ni)", "isotope": "139La", "quadrupole_coupling_size_MHz": 27.9, "highest_NQR_line_MHz": 5.8}, "Ni": {"Vzz_1e21_V_per_m2": -7.74, "asymmetry": 0.1, "isotope": "61Ni", "quadrupole_coupling_size_MHz": 30.3, "highest_NQR_line_MHz": 15.2}, "Rh": {"Vzz_1e21_V_per_m2": -14.3, "asymmetry": 0.14}}}, "structure": {"cell": {"a": 12.398, "b": 12.894, "c": 8.902}, "sites": [["La", "16b", 0.0657, 0.1274, 0], ["La", "16b", 0.1199, 0.4196, 0.8575], ["Ni", "16b", 0.0668, 0.1924, 0.3033], ["Rh", "8a", 0, 0, 0.686]], "relaxed_in": "r²SCAN", "starting_structure": "a calculated one from the Alexandria database"}, "ground_state": {"method": "r²SCAN", "program": "our DFT code", "energy_above_hull_meV_per_atom": 29, "magnetic_order": "none"}, "notes_on_the_results": {"notes": ["At Ni and Rh, a coarser mesh of k-points may change the gradient by up to a quarter, or by 0.04 × 10²¹ V/m² where it is small."]}, "run_times": {"this_property": ["Our DFT code, r²SCAN single point with electric field gradients, 2 runs (14 atoms): 36 s (256 k-points) and 51 s (576 k-points) on 16 vCPUs (AMD EPYC)."]}}